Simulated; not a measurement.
{"formula": "Cs2AgSbCl6", "space_group": "Fm-3m", "property": "the gap's shift by zero-point motion and by warming, and its slope", "method": {"name": "the gap with temperature, starting from the crystal as relaxed in r²SCAN+rVV10", "program": "VASP 6.6.1; our DFT code; the learned potential PET-OMAD; the learned potential PET-MAD", "settings": {"functional": "r2SCAN"}, "run_in": "r²SCAN", "in_general": "Second-order perturbation theory (Allen, Heine and Cardona, non-adiabatic) shifts the ground state's band edges by PBEsol's or r²SCAN's harmonic phonons, corrected for long polar waves. Thermal expansion comes from a learned potential, which relaxes the crystal itself, and its effect from the ground state's method. Anharmonicity, spin–orbit coupling and excitons are omitted. PBE's zero-point shifts mostly lie within 25% of measured ones (Miglio and others, 2020), and slopes are usually too gentle. A run that names no functional takes r²SCAN where the tool allows that for the crystal, and otherwise PBEsol. In our tests on 15 crystals, r²SCAN's zero-point shifts were 40% over measured ones at the median. PBEsol's shifts are ABINIT's or Quantum ESPRESSO 7.5's, with our own pseudopotentials. r²SCAN's are VASP's, from displaced supercells. Our scripts join the sums and work out α, the expansion, supercells' force constants and, outside ABINIT, the longest waves."}, "values": {"zero-point_shift_of_the_gap_with_r²SCAN's_phonons_in_meV": null, "shift_of_the_gap_at_300_K_from_the_static_crystal's_with_r²SCAN's_phonons_in_meV": null, "change_of_the_gap_with_temperature_near_300_K_with_r²SCAN's_phonons_in_meV/K": null, "change_of_the_gap_with_temperature_near_300_K_at_a_fixed_lattice_with_r²SCAN's_phonons_in_meV/K": null, "zero-point_shift_of_the_gap_at_a_fixed_lattice_with_r²SCAN's_phonons_in_meV": null, "shift_of_the_gap_at_300_K_at_a_fixed_lattice_with_r²SCAN's_phonons_in_meV": null, "band_gap_at_300_K_with_r²SCAN's_phonons_in_eV": null, "Fröhlich_coupling_α_of_the_more_strongly_coupled_carrier_with_r²SCAN's_phonons": null}, "structure": {"cell": {"a": 10.616}, "sites": [["Cs", "8c", 0.25, 0.25, 0.25], ["Ag", "4a", 0, 0, 0], ["Sb", "4b", 0.5, 0.5, 0.5], ["Cl", "24e", 0.2512, 0, 0]], "relaxed_in": "r²SCAN+rVV10", "starting_structure": "a measured one from the Crystallography Open Database"}, "notes_on_the_results": {"notes": ["The gap with temperature, by the non-adiabatic theory of Allen, Heine and Cardona in VASP, with r²SCAN's electrons and harmonic phonons in the ground state's own cell: not settled. The phonons were calculated in one supercell, of 40 atoms and with one wave vector for its electrons, and interpolated to a mesh of 12×12×12, with a correction for longer polar waves. Halving that mesh moves the shifts at 0 and 300 K by 43 and 9 meV, and the slope by 0.18 meV/K, which is too much to trust them. What was calculated follows, but may be far off, and counts as no value. Between the ground state's band edges this calculation has a gap of 1.56 eV.", "At a fixed lattice, zero-point motion moves the valence edge (at X) by +42 meV and the conduction edge (at L) by −62, and so the gap by −104. At 300 K these are −83, −82 and +1 meV.", "For comparison, the long-range field of polar phonons alone would bind a hole by 58 meV (α = 2.4, with ⟨√m⟩² = 0.46 electron masses), and an electron by 51 meV (α = 2.1, with ⟨√m⟩² = 0.36 electron masses). That is Fröhlich's αħω, with ε∞ = 4.2, ε₀ = 10.5 and a mean polar phonon of 25 meV. The Born charges and ε∞ are by perturbation theory in our DFT code, with r²SCAN.", "The phonons' mean energy is 13 meV. The atoms' root mean square displacements along one axis at 0 and 300 K are, in pm: Cl 7.3 and 18.6; Ag 4.6 and 12.4; Sb 3.9 and 10.7; Cs 5.5 and 17.7.", "The thermal expansion is by the quasi-harmonic approximation to first order, in the learned potential PET-OMAD, on a structure that the potential relaxed and DFT didn't. Put on the ground state's own cell, it changes the volume by +0.62% at 0 K and +2.69% at 300 K. In r²SCAN+rVV10 that moves the gap by +14 and +59 meV, with a slope of +0.177 meV/K near 300 K. A second learned potential, PET-MAD, gives its own expansion, likewise of a structure that it relaxed, by which the gap in r²SCAN+rVV10 moves by +15 and +68 meV, with a slope of +0.204 meV/K. Such potentials' expansions are typically 10 to 20% off measurement.", "In all, the gap lies −90 meV from the static crystal's at 0 K, and +61 meV at 300 K. Near 300 K it changes by +0.451 meV/K: +0.275 by vibrations and +0.177 by expansion. With r²SCAN+rVV10's static gap of 1.56 eV, that leaves 1.62 eV at 300 K. None of these shifts is settled.", "The phonons were calculated in one supercell, of 40 atoms and with one wave vector for its electrons, and interpolated to a mesh of 12×12×12, with a correction for longer polar waves. Halving that mesh moves the shifts at 0 and 300 K by 43 and 9 meV, and the slope by 0.18 meV/K, which is too much to trust them. The sum's broadening, of 20 meV, makes the polar phonons' part of the slope a tenth or two too steep. Cl moves so far that anharmonicity, which is left out, probably matters at 300 K. Spin–orbit coupling is left out, which with Sb can change an edge and its shift."], "on_the_method": {"caveats": ["A second learned potential, PET-MAD, gives its own expansion, likewise of a structure that it relaxed, by which the gap in r²SCAN+rVV10 moves by +15 and +68 meV, with a slope of +0.204 meV/K. Such potentials' expansions are typically 10 to 20% off measurement."]}}, "run_times": {"this_calculation": ["Our DFT code, r²SCAN single point (10 atoms, 4×4×4 k-mesh): 10 s on 4 vCPUs (AMD EPYC).", "Our DFT code, r²SCAN DFPT permittivity and Born charges with their ground state (10 atoms, 4×4×4 k-mesh, further k-points of its own for the field's response): 11 s on 16 vCPUs (AMD EPYC).", "The learned potential PET-OMAD, relaxation, and quasi-harmonic phonons in supercells (10-atom unit cell): 28 s on 4 vCPUs (Intel Xeon).", "Our DFT code, r²SCAN+rVV10 single point, 7 runs (10 atoms, 5×5×5 k-mesh): 6 to 7 s each on 4 vCPUs (AMD EPYC), summing to 47 s.", "Our DFT code, r²SCAN+rVV10 single point with band energies, 7 runs (10 atoms, 3×3×3 k-mesh, bands at 11 k-points): 6 to 7 s each on 4 vCPUs (AMD EPYC), summing to 44 s.", "The learned potential PET-MAD, relaxation, and quasi-harmonic phonons in supercells (10-atom unit cell): 34 s on 4 vCPUs (Intel Xeon)."]}}